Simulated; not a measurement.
{"formula": "Ni0.083Ca0.917Nb2O6", "space_group": "Pbcn", "property": "random alloy", "of": {"alloy": "Ni1-xCaxNb2O6", "x": 0.917}, "method": {"name": "r²SCAN+U (U = 2.4 eV on Ni) on a special quasirandom cell of 108 atoms, at 0 K and without the entropy of mixing; the gap is HSE06's without spin–orbit coupling, from that cell's highest filled level to its lowest empty one", "program": "The DFT code, and icet 4.0 for the arrangement", "known_error": "In our tests on 44 magnetic insulators of 3d metals, HSE06 missed the measured gap, mostly an edge of absorption, by 0.7 eV on average, and was usually too wide."}, "notes": ["The gap is that of one small arrangement, whose outermost levels may lie on a few atoms, so it can differ in a larger cell.", "In our tests two codes' mixing energies differed by up to 1.3 meV per atom, which here would be 0.15 eV in the interaction parameter.", "r²SCAN+U can choose the wrong magnetic order for an end member, or give one to a crystal that really has none.", "The cell holds a single Ni atom, so it shows an isolated impurity and no clusters.", "The distances are means over each shared site's 6 nearest atoms.", "The formation energy is relative to fcc Ca, Ni's fitted energy, bcc Nb and O₂'s fitted energy."], "structure": {"cell": {"a": 14.95, "b": 5.791, "c": 5.198}, "sites": [[{"Ni": 0.083, "Ca": 0.917}, "4c", 0, 0.2129, 0.25], ["Nb", "8d", 0.1648, 0.3147, 0.7941], ["O", "8d", 0.0873, 0.1021, 0.9048], ["O", "8d", 0.1004, 0.4256, 0.4988], ["O", "8d", 0.2432, 0.3616, 0.1194]], "relaxed_in": "r²SCAN+U", "starting_structure": "one between the relaxed NiNb2O6 and CaNb2O6, both begun in the structure of NiNb2O6, which is a measured one from the Crystallography Open Database"}, "values": {"band_gap_eV": 5.02, "mixing_energy_meV_per_atom": 5.5, "interaction_parameter_eV_per_shared_site": 0.651, "formation_energy_eV_per_atom": -3.173, "net_spin_moment_μB_per_atom": 0.02, "mean_sizes_of_spin_moments_in_atomic_spheres_μB": {"Ni": 1.72}, "density_g_per_cm3": 4.77, "volume_Å3_per_atom": 12.5, "volume_above_vegards_law_percent": 0.4, "mean_nearest_neighbour_distances_Å": {"Ni–O": 2.16, "Ca–O": 2.36}}, "ground_state": {"method": "r²SCAN+U", "program": "dft", "energy_above_hull_meV_per_atom": 6}, "notes_on_the_results": {"notes": ["CaNb2O6 keeps this space group, but differs much from NiNb2O6 in its atoms' places or its cell's shape, and the mixing energy and Vegard's law are taken from that form.", "The cell's spins were started in the ferromagnetic order that was found for NiNb2O6. No other start was tried, so a lower state may exist, and a real alloy's spins may be disordered. The mixing energy is taken from each end member's own lowest state, which for CaNb2O6 has no moments.", "One atom has most of the cell's spin, so the net moment is an isolated impurity's, and tells of no order.", "The structure is the supercell's average, in NiNb2O6's symmetry, and the atoms lie up to 0.35 Å from its sites. A learned potential took the relaxation's first steps, and DFT finished it."]}, "run_times": {"this_property": ["The learned potential PET-OMat, first guess at the structure, which DFT may not use (36 atoms): 10 s on 4 vCPUs (AMD EPYC).", "r²SCAN+U single point, 5 runs (36 atoms, 24 k-points): from 15 s (light settings) to 40 s (spin-polarised, light settings) on 4 vCPUs (AMD EPYC), summing to 2.5 min.", "r²SCAN+U single point, 14 runs (spin-polarised): from 11 s (36 atoms, 24 k-points, light settings) to 77 s (36 atoms, 100 k-points) on 16 vCPUs, summing to 7.5 min.", "r²SCAN+U relaxation (36 atoms, 24 k-points, spin-polarised, 6 steps): 28 s on 16 vCPUs (Intel Xeon).", "r²SCAN+U single point with band energies (36 atoms, 100 k-points, bands at 49 k-points, spin-polarised): 2.1 min on 16 vCPUs (AMD EPYC).", "r²SCAN+U single point with band energies (36 atoms, 100 k-points, bands at 18 k-points, spin-polarised): 4 s on one H100 GPU.", "The learned potential PET-MAD, first guess at the structure, which DFT may not use (36 atoms): 15 s on 4 vCPUs (AMD EPYC).", "r²SCAN single point, 3 runs (36 atoms): from 12 s (24 k-points, spin-polarised) to 16 s (100 k-points) on 16 vCPUs (AMD EPYC), summing to 44 s.", "r²SCAN relaxation, 2 runs (36 atoms): 14 s (24 k-points, 6 steps) and 16 s (12 k-points, 8 steps) on 16 vCPUs (AMD EPYC).", "r²SCAN single point with band energies, 2 runs (36 atoms, 100 k-points): 17 s (bands at 11 k-points) and 28 s (bands at 48 k-points) on 16 vCPUs (AMD EPYC).", "The learned potential PET-OMat, relaxations of the shaken end members, with the choice of their supercell (108 atoms): 65 s on 4 vCPUs (AMD EPYC).", "icet and the learned potential PET-OMat, search for a special quasirandom structure, and its relaxation to start DFT from (108 atoms): 62 s on 4 vCPUs (AMD EPYC).", "r²SCAN+U relaxation (108 atoms, 8 k-points, spin-polarised, 6 steps): 3.2 min on 16 vCPUs (AMD EPYC).", "r²SCAN+U single point (108 atoms, 32 k-points, spin-polarised): 3.7 min on 16 vCPUs (AMD EPYC).", "r²SCAN+U single point with band energies, 3 runs (108 atoms, 32 k-points, spin-polarised): from 6.5 min (bands at 15 k-points) to 13 min (bands at 75 k-points) on 16 vCPUs (AMD EPYC), summing to 31 min.", "HSE06 single point with band energies (108 atoms, 4 k-points, bands at 2 k-points, spin-polarised): 3.8 min on 32 vCPUs (AMD EPYC).", "Together these used 16 vCPU-hours and 4 s of an H100.", "Its runs, timed or not, include those on its pure end members."]}}